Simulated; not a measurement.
{"formula": "Pd3Te4", "space_group": "C2/m", "property": "relaxed structure and formation energy", "method": {"name": "r²SCAN", "program": "dft", "known_error": "On compounds other than oxides and halides in our tests, it missed measured formation enthalpies by 0.06 eV per atom and volumes by 1.6% on average. Its competing phases and elements may have used any of our builds. Put on one zero, their energies agreed within 0.13 meV per atom in nine of ten, but about one magnetic run in fifty ended in another state."}, "notes": ["A learned potential took the relaxation's first steps, and DFT finished it. No distortion of lower symmetry was looked for, except any that an order of spins or orbitals brings, so the crystal may be unstable against one.", "The values with spin–orbit coupling rest on a further run, with no atom moved. All the others leave it out.", "The hull is built from a list of measured and predicted phases of these elements, in the same method. Most of those were relaxed by a learned potential and then loosely by DFT, which in a few left the potential's cell as it was.", "In our tests the cohesive energies of 22 transition metals missed by 0.4 eV per atom on average, and a compound carries its elements' errors in proportion.", "The states at the Fermi level are averaged over about 0.1 eV.", "A label such as Pd1 counts that element's sites, in the structure's order.", "The formation energy is relative to fcc Pd (ferromagnetic in r²SCAN, unlike the real metal; the moments lower that metal by about 10 meV per Pd atom) and trigonal Te."], "caution": "Some of these results are doubtful; see the notes after them.", "values": {"formation_energy_eV_per_atom": -0.344, "energy_above_hull_meV_per_atom": 12, "cohesive_energy_eV_per_atom": 3.4, "band_gap_eV": 0.0, "states_at_fermi_level_per_eV_per_atom": 0.44, "unenhanced_sommerfeld_coefficient_mJ_per_K2_per_mol_of_atoms": 1.03, "density_g_per_cm3": 8.33, "volume_Å3_per_atom": 23.63, "magnetic_order": "none", "formation_energy_with_spin_orbit_eV_per_atom": -0.338, "band_gap_with_spin_orbit_eV": 0.0, "states_at_fermi_level_with_spin_orbit_per_eV_per_atom": 0.44, "dimensions_of_bonding": 3, "is_polar": false, "nearest_neighbours_Å": {"Pd–Te": 2.71}, "neighbours": {"Pd1": "6 Te (2 at 2.75 and 4 at 2.81 Å) and 2 Pd at 2.93 Å [PdTe₆ octahedron, angles 84 to 96°]", "Pd2": "6 Te at 2.71 to 2.80 Å and 1 Pd at 2.93 Å [PdTe₆ octahedron, angles 80 to 101°]", "Te1": "4 Pd (2 at 2.71, 1 at 2.75 and 1 at 2.78 Å)", "Te2": "5 Pd (1 at 2.76, 2 at 2.80 and 2 at 2.81 Å)"}, "lowest_mixture_of_other_formulas": [{"formula": "PdTe2", "space_group": "P-3m1", "share_of_atoms": 0.643, "formation_energy_eV_per_atom": -0.334, "structure_is_from": "the Materials Project"}, {"formula": "Pd3Te2", "space_group": "R32", "share_of_atoms": 0.357, "formation_energy_eV_per_atom": -0.398, "structure_is_from": "OQMD"}], "energy_above_that_mixture_meV_per_atom": 12}, "measured": ["Measured on Pd1.5Te2 (alloy): band gap 0 eV (a metal, no gap)."], "structure": {"cell": {"a": 13.255, "b": 4.177, "c": 7.005, "beta": 121.46}, "sites": [["Pd", "2a", 0, 0, 0], ["Pd", "4i", 0.259, 0, 0.2745], ["Te", "4i", 0.1178, 0, 0.4598], ["Te", "4i", 0.3651, 0, 0.0241]], "relaxed_in": "r²SCAN", "before_relaxation": {"source": "a calculated one from the Alexandria database", "space_group": "C2/m", "cell": {"a": 13.155, "b": 4.225, "c": 7.043, "beta": 121.48}, "sites": [["Pd", "2a", 0, 0, 0], ["Pd", "4i", 0.2619, 0, 0.278], ["Te", "4i", 0.1141, 0, 0.4608], ["Te", "4i", 0.3635, 0, 0.0172]]}}, "notes_on_the_results": {"notes": ["Through its 6 Te, Pd1 shares faces with 2 Pd, edges with 2 Pd, and corners with 12 Pd (Pd–Te–Pd 125 to 131°). Through its 6 Te, Pd2 shares a face with 1 Pd, edges with 6 Pd, and corners with 6 Pd (Pd–Te–Pd 125 to 131°).", "Learned potentials relaxed some other structures of this formula and put them higher, and DFT didn't calculate them, so one may still be lower. The nearest is in space group R-3m, and is estimated to lie about 25 meV per atom higher.", "The relaxed crystal is itself among the listed phases, one built by analogy with a form of Ni₃Te₄.", "No lower state came from starting with parallel spins."]}, "run_times": {"relaxation_and_ground_state": ["The learned potential PET-MAD, first guess at the structure, which DFT may not use (7 atoms): 22 s on 4 vCPUs (AMD EPYC).", "r²SCAN single point, 4 runs (7 atoms): from 7 s (54 k-points, spin-polarised) to 18 s (225 k-points, spin-polarised, light settings) on 4 vCPUs (AMD EPYC), summing to 49 s.", "r²SCAN single point (7 atoms, 540 k-points): 8 s on 16 vCPUs (AMD EPYC).", "r²SCAN relaxation (7 atoms, 240 k-points, 6 steps): 10 s on 16 vCPUs (AMD EPYC).", "r²SCAN single point with band energies (7 atoms, 288 k-points, bands at 372 k-points): 15 s on 16 vCPUs (AMD EPYC).", "r²SCAN single point with density of states (7 atoms, 135 k-points, 1,080-point k-mesh for the density of states): 9 s on 16 vCPUs (AMD EPYC).", "r²SCAN+SOC single point with density of states (7 atoms, 135 k-points, 1,080-point k-mesh for the density of states): 36 s on 16 vCPUs (AMD EPYC).", "Together these used 26 vCPU-minutes."]}}